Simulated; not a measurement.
{"formula": "Sc2Ru5SiB2", "space_group": "P4/mbm", "property": "orbital make-up of the electronic states", "method": {"name": "r²SCAN, with Löwdin's projections of the states", "program": "our DFT code", "known_error": "In our tests on 61 crystals, our DFT code and VASP agreed within 0.05 eV on a centre and 1 point on a share nine times in ten, but another choice of orbitals often changes a share by 10 to 60% of itself, and typically moves a centre by 0.1 eV, or by 0.3 for an early metal's d and 0.7 for a metal's p."}, "notes": ["Our DFT code projects the states on free atoms' orbitals, made orthogonal by Löwdin's method, and our own script averages over energy, so counts and shares are approximate.", "A shell's centre is the mean energy of the middle 80% of its filled states, over all its element's atoms, and its marks are the means around their 10% and 90% points. Its count includes its share of the bonds, so a formally empty shell has one too.", "Energies are from the Fermi level, and states are counted down to −12 eV, or −17 for Sc 3d, Si 3p and B 2p. A shell may have gaps between its marks, so its centre is a mean and needn't be a level. Weight in a distant band can pull a mark far out, and the centre too.", "Densities of states are of both spins, and are converged to about 5%, except beside narrow peaks and in dips. Those at the Fermi level are averaged over about 0.1 eV, so beside a steep edge they take in its tail.", "The rest of the states lies in shells that aren't named, such as most elements' outer s, or in no orbital, as between the atoms. Most metals' empty p shells aren't projected on, so their neighbours' counts and shares take in part of that weight.", "The d shell of Sc is wide enough to take in part of the neighbours' states, so its weight in the filled states and at the Fermi level can be too high."], "structure": {"cell": {"a": 9.245, "c": 2.986}, "sites": [["Sc", "4g", 0.1744, 0.6744, 0], ["Ru", "2c", 0, 0.5, 0.5], ["Ru", "8j", 0.0699, 0.2099, 0.5], ["Si", "2a", 0, 0, 0], ["B", "4g", 0.3751, 0.8751, 0]], "relaxed_in": "r²SCAN", "starting_structure": "a calculated one from the Alexandria database"}, "values": {"filled_shells": {"Sc 3d": {"electrons_per_atom": 1.8, "centre_eV": -2.23, "lower_mark_eV": -5.4, "upper_mark_eV": -0.4}, "Ru 4d": {"electrons_per_atom": 7.4, "centre_eV": -2.48, "lower_mark_eV": -5.3, "upper_mark_eV": -0.6}, "Si 3p": {"electrons_per_atom": 2.7, "centre_eV": -3.91, "lower_mark_eV": -6.5, "upper_mark_eV": -1.1}, "B 2p": {"electrons_per_atom": 2.4, "centre_eV": -3.89, "lower_mark_eV": -5.7, "upper_mark_eV": -1.2}}, "states_at_the_fermi_level_per_eV_per_atom": 0.75, "mean_states_per_eV_per_atom_in_ranges_from_the_fermi_level": {"−1.5 to 0 eV": 1.05, "−0.3 to 0 eV": 0.74, "0 to 0.3 eV": 0.53, "0 to 1.5 eV": 0.28}, "shares_at_the_fermi_level_percent": {"Ru 4d": 75, "Sc 3d": 11, "B 2p": 4, "Si 3p": 2, "the rest": 8}, "states_at_the_fermi_level_per_eV_per_atom_of_its_element": {"Sc 3d": 0.41, "Ru 4d": 1.13, "Si 3p": 0.17, "B 2p": 0.15}}, "ground_state": {"method": "r²SCAN", "program": "our DFT code", "energy_above_hull_meV_per_atom": 0, "magnetic_order": "none"}, "notes_on_the_results": {"notes": ["Within 1.5 eV of the Fermi level the density of states, per eV and atom and averaged over about 0.1 eV, is highest (1.28) at −1.40 eV. It stays above half of that from −2.03 to +0.08 eV, which reaches beyond those 1.5 eV. Within 1.5 eV of the Fermi level it is lowest (0.072) at +1.35 eV."]}, "run_times": {"this_property": ["Our DFT code, r²SCAN single point with density of states (20 atoms, 192 k-points, 1,078-point k-mesh for the density of states): 36 s on 16 vCPUs (AMD EPYC)."]}}